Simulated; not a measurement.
{"formula": "FeRh2Ir5", "space_group": "I4/mmm", "property": "altermagnetism and spin splitting", "method": {"name": "r²SCAN", "program": "dft", "known_error": "Its classing of a given order agreed with a second analysis for all 137 antiferromagnets in our tests, so it is as sure as the calculated order and structure."}, "notes": ["In the calculated order, spins are opposed in half of the Fe–Fe pairs at 3.81 Å and in all at 5.38 Å. The real crystal's pattern can be another.", "The values leave out spin–orbit coupling.", "The remaining notes are on the crystal's structure and ground state.", "r²SCAN puts the magnetic metals Cr, Fe and Co too low in energy beside many of their compounds, so one that has been made can seem unstable, most of all where that element is among its competing phases.", "r²SCAN can give a metal moments that are too large, or that the real one lacks, and can choose the wrong order."], "structure": {"cell": {"a": 3.808, "c": 15.296}, "sites": [["Fe", "2a", 0, 0, 0], ["Rh", "4e", 0, 0, 0.2497], ["Ir", "2b", 0, 0, 0.5], ["Ir", "8g", 0, 0.5, 0.1244]], "relaxed_in": "r²SCAN", "starting_structure": "a calculated one from the Alexandria database"}, "values": {"is_altermagnet": false, "largest_spin_moment_within_a_sphere_μB": 3.2}, "ground_state": {"method": "r²SCAN", "program": "dft", "energy_above_hull_meV_per_atom": 22, "magnetic_order": "antiferromagnetic"}, "notes_on_the_results": {"notes": ["It isn't an altermagnet, since a translation takes one spin's atoms to the other's, which makes the two spins' bands the same at every k-point. None of the orders that were searched is one."]}}